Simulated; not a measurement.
{"formula": "MgGeN2", "space_group": "I-42d", "property": "quasiparticle band gap", "method": {"name": "G₀W₀ from r²SCAN, without phonons or spin–orbit coupling, but for the values that name the coupling", "program": "dft", "known_error": "In our tests on 44 semiconductors without heavy atoms, none an oxide, G₀W₀ from r²SCAN missed the measured band gap by 0.15 eV on average, and was more often too wide."}, "notes": ["For the gap with spin–orbit coupling, each band edge is moved as the coupling moves it in r²SCAN.", "Excitons absorb light below this gap: by some tens of meV in a covalent semiconductor, by up to several tenths of an eV in an oxide, and by 1 to 4 eV where molecular ions or separate groups, such as NO₂⁻ or VO₄³⁻, hold them.", "The DFT code gives the quasiparticle levels, and our own scripts extrapolate them in plane waves and k-points and interpolate them onto a denser mesh of k-points."], "values": {"band_gap_eV": 4.43, "gap_type": "direct", "valence_top_at": "Γ", "conduction_bottom_at": "Γ", "least_direct_gap_eV": 4.43, "numerical_error_eV": 0.06, "quasiparticle_weight_at_valence_top": 0.78, "quasiparticle_weight_at_conduction_bottom": 0.82, "gap_between_the_same_states_in_r²SCAN_eV": 3.19, "gap_between_the_same_states_with_bare_exchange_eV": 10.8, "band_gap_with_spin_orbit_eV": 4.43, "least_direct_gap_with_spin_orbit_eV": 4.43}, "measured": ["Measured on MgGeN2 (Pna21): band gap 4.28 eV (film, optical transmittance)."], "structure": {"cell": {"a": 4.681, "c": 8.559}, "sites": [["Mg", "4a", 0, 0, 0], ["Ge", "4b", 0, 0, 0.5], ["N", "8d", 0.2889, 0.25, 0.125]], "relaxed_in": "r²SCAN", "starting_structure": "a calculated one from the Alexandria database"}, "ground_state": {"method": "r²SCAN", "program": "dft", "energy_above_hull_meV_per_atom": 27, "band_gap_eV": 3.19, "magnetic_order": "none"}, "notes_on_the_results": {"notes": ["On 64 k-points, with the screening and the empty bands cut off at 100 eV, G₀W₀'s gap is an unconverged 4.21 eV. Extrapolating the mesh, from 32 and 64 points, changes that by −0.01 eV. Extrapolating the basis, by runs with harder PAW files and cutoffs of up to 400 eV on a coarser mesh, and by a remainder that is fitted to higher cutoffs in small cells, changes it by +0.23 eV. The numerical error is about ±0.06 eV, mostly from the basis.", "Spin–orbit coupling changes r²SCAN's gap by under 0.02 eV.", "The remaining notes are on the crystal's structure and ground state.", "The crystal lies 27 meV per atom above another structure of this formula, one from the Materials Project in space group Pna2_1."]}, "run_times": {"this_property": ["G₀W₀@r²SCAN quasiparticle energies with their ground state, 5 runs (8 atoms): from 7 s (2×2×2 k-mesh, 247 bands, 100 eV screening cutoff) to 30 s (2×2×2 k-mesh, 927 bands, 260 eV screening cutoff) on 4 vCPUs (AMD EPYC), summing to 83 s.", "G₀W₀@r²SCAN quasiparticle energies with their ground state (8 atoms, 2×2×2 k-mesh, 1,737 bands, 400 eV screening cutoff): 28 s on 16 vCPUs (AMD EPYC).", "r²SCAN single point with band energies (8 atoms, 5×5×5 k-mesh, bands at 10 k-points): 6 s on 4 vCPUs (AMD EPYC).", "r²SCAN+SOC single point with band energies (8 atoms, 5×5×5 k-mesh, with a search for the band edges over many further k-points): 6 s on 16 vCPUs (AMD EPYC).", "Together these used 15 vCPU-minutes."]}}